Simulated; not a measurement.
{"formula": "HgAuI3", "space_group": "P-1", "property": "Bader charges", "method": {"name": "r²SCAN+rVV10, with Bader's analysis of the density", "program": "our DFT code", "known_error": "In our tests on over 100 crystals, our DFT code's and VASP's mean charges of an element differed by 0.01 e in the median, and by about 0.3 e at most, in perchlorates, where our DFT code's match a calculation with all the electrons."}, "notes": ["Sites are numbered by element in the order of the structure's list, and are given only where an element's atoms differ by 0.05 e or more.", "A Bader charge is not an oxidation state: in a salt it's usually smaller, and in an alloy it also counts how the atoms share the space.", "Our own script averages the atoms' charges, and gives any maximum of the density on a bond between two like atoms of a non-metal or metalloid to those atoms.", "The values leave out spin–orbit coupling.", "The remaining notes are on the crystal's structure and ground state.", "In our tests on compounds of Rh, Ir, Pd, Pt or Au with oxygen or a halogen, the gap in r²SCAN+rVV10 was typically 30 to 50% narrower than HSE06's, which may itself be too wide.", "With spin–orbit coupling a gap in r²SCAN+rVV10 is usually too narrow, so it needn't be nearer the real one than the gap without."], "caution": "The crystal's structure or ground state is in some doubt; see the notes after the results.", "values": {"mean_charges_e": {"Hg": 0.45, "Au": 0.02, "I": -0.15}, "charges_of_unlike_sites_e": {"I1": -0.11, "I2": -0.24, "I3": -0.11}, "mean_basin_volumes_Å3": {"Hg": 26.4, "Au": 29.7, "I": 42.6}}, "structure": {"cell": {"a": 4.386, "b": 8.127, "c": 10.731, "alpha": 77.29, "beta": 87.58, "gamma": 80.29}, "sites": [["Hg", "2i", 0.3165, 0.3115, 0.3335], ["Au", "2i", 0.2671, 0.7536, -0.0007], ["I", "2i", 0.0539, 0.409, 0.8229], ["I", "2i", 0.2153, 0.7455, 0.4908], ["I", "2i", 0.4526, 0.0616, 0.1801]], "relaxed_in": "r²SCAN+rVV10", "starting_structure": "a calculated one from the Alexandria database"}, "ground_state": {"method": "r²SCAN+rVV10", "program": "our DFT code", "energy_above_hull_meV_per_atom": 47, "magnetic_order": "none"}, "notes_on_the_results": {"notes": ["The remaining notes are on the crystal's structure and ground state.", "The crystal's relaxation moved far from the starting structure."]}, "run_times": {"this_property": ["Our DFT code, r²SCAN+rVV10 single point with Bader charges (10 atoms, 112 k-points): 9 s on 16 vCPUs (AMD EPYC)."]}}